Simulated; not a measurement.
{"material": "amorphous Fe₆₇B₂₁W₁₂", "nominal_atomic_percent": {"B": 21.0, "Fe": 67.0, "W": 12.0}, "how_its_cells_were_made": "The learned potential PET-OMat-S 1.0 cooled 4 melts of about 100 atoms (starting temperature 3100 to 3500 K) at 86 to 97 K/ps, with its pressure corrected to DFT's, to 45% of their starting temperature, and then to 300 K in a few ps. VASP, in r²SCAN at one k-point, with collinear spin from a ferromagnetic start, then relaxed each glass's atoms and volume at 0 K. So fast a quench leaves more disorder than a real glass has, and the composition may really crystallise or unmix.", "cell": "Number 1 of 4. One cell's values scatter about the glass's.", "atoms_in_the_cell": {"B": 20, "Fe": 65, "W": 12}, "structure": {"method": "A learned potential's quench, relaxed in r²SCAN by VASP.", "cubic_cell_side_angstrom": 10.223, "positions_angstrom": {"B": [[6.04, 2.88, 0.74], [1.84, 9.35, 2.2], [0.05, 2.91, 2.32], [5.69, 3.03, 5.46], [7.21, 4.09, 8.6], [7.96, 10.11, 3.15], [1.88, 6.81, 6.98], [6.03, 5.6, 3.47], [7.14, 1.67, 0.26], [0.57, 5.55, 9.55], [2.97, 1.38, 4.75], [8.33, 5.18, 4.86], [9.0, 9.05, 0.24], [3.1, 2.84, 3.69], [10.03, 1.22, 5.39], [6.98, 1.16, 7.41], [7.25, 6.75, 0.69], [0.43, 8.37, 4.28], [1.56, 7.91, 1.18], [5.05, 9.04, 5.92]], "Fe": [[7.48, 8.71, 1.59], [0.8, 9.72, 0.33], [8.72, 0.63, 1.15], [9.72, 4.08, 8.37], [8.57, 8.13, 6.88], [10.14, 6.57, 7.91], [9.58, 6.89, 4.97], [2.5, 1.56, 0.27], [9.15, 3.16, 5.61], [3.25, 9.22, 0.51], [7.94, 7.52, 9.13], [1.58, 3.61, 9.67], [9.8, 7.15, 0.54], [3.17, 2.31, 8.24], [1.16, 10.22, 4.22], [7.29, 7.25, 4.65], [0.65, 1.19, 8.67], [6.23, 5.18, 5.51], [3.88, 6.51, 8.43], [9.05, 0.64, 7.08], [7.18, 3.11, 6.83], [3.46, 5.75, 6.09], [3.3, 8.4, 6.8], [0.63, 6.69, 2.83], [8.34, 5.17, 10.0], [0.88, 2.74, 6.95], [4.83, 9.32, 2.31], [0.8, 8.77, 6.46], [2.05, 5.74, 0.79], [4.47, 2.9, 2.06], [9.19, 1.55, 3.42], [9.77, 4.38, 3.55], [6.1, 5.8, 9.32], [5.85, 2.27, 8.78], [9.84, 9.13, 8.61], [8.15, 3.24, 1.5], [6.28, 4.9, 1.37], [3.51, 9.58, 4.6], [0.89, 1.04, 2.08], [2.05, 3.4, 1.91], [2.64, 10.07, 8.59], [1.1, 2.55, 4.31], [5.83, 7.17, 2.19], [2.03, 7.29, 4.89], [10.12, 2.34, 0.34], [2.97, 7.62, 2.7], [1.97, 0.71, 6.44], [4.92, 1.69, 4.01], [9.01, 9.49, 4.87], [5.01, 9.57, 8.22], [4.07, 5.36, 2.32], [10.21, 4.7, 1.19], [3.15, 0.8, 2.61], [6.61, 1.24, 2.33], [8.4, 2.21, 8.84], [4.0, 6.93, 0.54], [2.16, 4.9, 7.96], [8.28, 6.04, 2.54], [2.23, 4.99, 3.81], [6.2, 9.43, 4.17], [9.79, 8.99, 2.47], [4.53, 4.26, 4.26], [3.0, 3.26, 5.85], [6.87, 9.54, 6.54], [5.74, 8.29, 10.11]], "W": [[7.14, 3.62, 3.74], [4.93, 4.25, 7.44], [7.3, 1.3, 5.04], [1.8, 7.64, 9.12], [8.02, 5.6, 7.07], [5.84, 7.22, 7.1], [4.8, 1.14, 6.47], [4.12, 4.07, 10.08], [4.93, 0.89, 0.31], [7.35, 10.08, 9.23], [4.7, 7.16, 4.55], [0.69, 5.05, 5.86]]}}, "density": {"method": "The volume that VASP's r²SCAN gave after the learned potential's quench.", "known_error": "Against 31 measured amorphous metals it was 3% high on average, and its root-mean-square error in a change was 9%.", "g_per_cm3": 9.41}}